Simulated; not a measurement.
{"step": "Ni(CH2CHCH2)2* → Ni(CH2CHCH2)(CH2CCH2)* + H*", "covered_by": "SiCl*, 9 in the cell, or 8.6 a nm²", "face": "δ-Ni₂Si(100)", "about": "Part of a network of reactions for the thermal atomic layer deposition of Ni2Si on itself. The slab was cut from the crystal at rev-vdW-DF2's lattice (a = 5.016, b = 3.715, c = 7.040 Å), and is 6.9 Å thick, with its lowest 44% of atoms held and Ni outermost. In rev-vdW-DF2 it had the lowest surface energy, by only 1 to 3%, of 57 endings of 9 low-index faces that aren't polar, each in its smallest cell, at chemical potentials midway between those of the film's equilibria with its two neighbouring solids. In rev-vdW-DF2's tests of this slab with Cl, CO and an adatom, a finer k-mesh than the energies' moved an energy of adsorption by up to 0.007 eV (0.5%), a wider cell (where the site was the same) by 0.009 eV (0.7%), and more held layers by 0.07 eV (5.0%), where the percentages are of those energies' mean size. The film is taken to be this form of the crystal, though it may grow in another, or be amorphous.", "method": "Plane-wave PAW DFT in our DFT code. rev-vdW-DF2 made the structures and vibrations, from starts that learned potentials proposed, and r²SCAN+rVV10, optB88-vdW and RPBE are single points on those structures. optB88-vdW is close kin to rev-vdW-DF2, so their agreement shows little. RPBE has no dispersion, so it binds large fragments too weakly, to the slab and to each other. A star marks what is adsorbed. Energies are electronic, with no zero-point energy unless they say so. PET-MAD ran with D3 dispersion. The slab is Ni48Si24, with its lowest 32 atoms held, in a cell of 1.05 nm² by 27.5 Å, with a dipole correction. Its k-mesh is 2×2 shifted for structures and 3×3 for energies, which are extrapolated from a Gaussian smearing of 0.2 eV. Each energy had a search for lower electronic states. rev-vdW-DF2's also tested for a magnet, and the other methods have spin only where it found one. In a bond or a structure the slab's atoms are marked (s) and the layer's (l), and z is from the slab's highest atom under the layer alone. Atoms count as bonded within 1.22 times the sum of their covalent radii plus 0.1 Å, and hollows of different stacking aren't told apart. Wavenumbers are with the slab held still, so by the reduced mass the stretch of a bond to one of its atoms is too low, by up to about half where that atom is much the lighter. The layer is held still too, so the stretch of a heavy atom's bond to one of its light atoms can be several times too low. The layer's copies are spectators, and whatever the equation names is added to them. Every structure has that same count, which stay whole on the slab but are arranged anew, and its energy is taken against the layer alone, as its own search arranged it, which needn't be the lowest way. What is added can squeeze the spectators into the rest of a small cell, which can cost more than on a wide face at this coverage. Only a metal atom that is added, bare or in a complex, may bond to spectators, and not if one of its ligands is their like. Any other bond to one counts as another species, and so as another step. Whether such a layer would form, or last at a process's temperature, isn't tested here. Each reactant and product is at its lowest found, in a cell of its own with the whole layer. But Ni(CH2CHCH2)2* was sought by landing the free molecule, so a lower form may lie behind a barrier. A path may pass through such a form, and the values still count from the given one.", "the_layer_alone_in_rev-vdW-DF2": {"copies_by_their_bonds": {"Si to 2 Ni": 5, "Si to 3 Ni": 2, "Si to 3 Ni and 1 Si": 1, "Si to 4 Ni and 3 Si": 1}, "contacts_of_bonding_length_between_copies": {"Cl–Si": 1, "Si–Si": 6}}, "search": "The learned potential PET-MAD began 18 scans and 40 guesses with the bonds half made, tried tops in 112 further arrangements of the spectators, and refined the lowest. A further search put DFT's top on the clean face among the spectators. DFT tried only the lowest few paths, and a lower one may exist. Moves between sites, of the spectators too, are taken to be faster than the step.", "known_errors": ["Against 15 barriers of small molecules on Ru, Rh, Ir and NiAl, derived from measurements (three are those of functionals that match molecular beams, one of them RPBE), the mean absolute error was 0.41 eV (46% of the mean size) in rev-vdW-DF2, 0.50 (55%) in r²SCAN+rVV10, 0.35 (39%) in optB88-vdW and 0.16 (18%) in RPBE. On average rev-vdW-DF2 put the 7 from the gas 0.56 eV (77%) too low, the 5 splittings on the surface 0.29 eV (31%) too low and the 3 recombinations 0.28 eV (22%) too high. In rev-vdW-DF2, 29 differences between them of over 0.2 eV (0.87 on average) were 58% off, and 86% had the right sign. So rev-vdW-DF2 missed our pass mark (0.2 eV and 25%, with differences under 50% off and 85% right in sign). RPBE met it. Trends between faces are barely tested. No measured case had a halogen, a precursor or a large ligand, or was on Mo or a silicide.", "In all 26 whole reactions that were checked against tabulated enthalpies (of metal halides, carbonyls and RuO₄), all four methods put the way from the gaseous precursor to the film too far uphill, by a mean 1.6 to 1.9 eV a molecule (47% to 57% of the mean size). Their spread doesn't show this error, and how it's shared among the steps is unknown.", "That check is of clean faces. Among spectators only two values were checked, water's binding among O on Ru and CO's barrier to burning among O on Rh (with 0.44 of a layer, against the measured 0.5), and the mean absolute error was 0.18 eV (20% of the mean size) in rev-vdW-DF2, 0.33 (37%) in r²SCAN+rVV10, 0.18 (21%) in optB88-vdW and 0.27 (30%) in RPBE. These are too few for a pass.", "A lower arrangement may exist. A fragment that is no step's reactant has seldom had such a start.", "Of 161 random states and tops on covered faces, a search twice as long from another seed found one lower by over 0.1 eV for 29 (18%), by 1.12 eV at most, and only a higher one for 25. It found one for 1 of the 2 that had none.", "In 14 random cases with no spin in the narrower cells, VASP's r²SCAN+rVV10 gave the saddles' heights over their two ends within 0.008 eV of this program's on average (1.0% of their mean size), and 0.04 eV at worst."], "outcome": "The top is a saddle that was converged on DFT's forces, with a negative curvature along its mode. DFT relaxations from its two sides gave the structures before and after it. Those could stop at 0.05 eV/Å, so either may be a shelf and no true minimum.", "top_above_the_reactants_eV": {"covered": {"rev-vdW-DF2": 4.65, "r²SCAN+rVV10": 5.09, "optB88-vdW": 4.7, "RPBE": 6.24, "range": "1.59 eV, 31% of their mean size (0.44 eV without RPBE)"}, "clean": {"rev-vdW-DF2": 0.98, "r²SCAN+rVV10": 0.97, "optB88-vdW": 1.05, "RPBE": 1.13}}, "top_above_the_free_molecule_eV": {"covered": {"rev-vdW-DF2": 4.17, "r²SCAN+rVV10": 4.55, "optB88-vdW": 4.03, "RPBE": 6.42, "range": "2.39 eV, 50% of their mean size (0.52 eV without RPBE)", "signs": "agree"}, "clean": {"rev-vdW-DF2": -2.07, "r²SCAN+rVV10": -2.4, "optB88-vdW": -1.87, "RPBE": -0.24}}, "top_above_the_products_eV": {"covered": {"rev-vdW-DF2": 3.17, "r²SCAN+rVV10": 3.64, "optB88-vdW": 3.24, "RPBE": 4.08, "range": "0.91 eV, 26% of their mean size (0.47 eV without RPBE)"}, "clean": {"rev-vdW-DF2": 0.59, "r²SCAN+rVV10": 0.56, "optB88-vdW": 0.64, "RPBE": 0.75}}, "reaction_energy_eV": {"covered": {"rev-vdW-DF2": 1.48, "r²SCAN+rVV10": 1.44, "optB88-vdW": 1.46, "RPBE": 2.16, "range": "0.72 eV, 44% of their mean size (0.04 eV without RPBE)", "signs": "agree"}, "clean": {"rev-vdW-DF2": 0.39, "r²SCAN+rVV10": 0.41, "optB88-vdW": 0.41, "RPBE": 0.38}}, "rise_of_the_top_from_the_clean_face_eV": {"rev-vdW-DF2": 6.24, "r²SCAN+rVV10": 6.95, "optB88-vdW": 5.9, "RPBE": 6.66, "range": "1.05 eV, 16% of their mean size (1.05 eV without RPBE)", "signs": "agree"}, "rates": {"about": "By transition-state theory, at kT/h over the highest in free energy of the top and the two sides, with no tunnelling, diffusion or count of equivalent paths. Where two fragments meet, a constant is per site, and is to be multiplied by both coverages. The adsorbate's atoms vibrate harmonically on a rigid slab, with imaginary modes and those under 50 cm⁻¹ raised to that, which understates the entropy of what is loosely bound. They leave out the layer's own vibrations and the entropy of its arrangements.", "°C": [200, 300, 400], "forward": {"rev-vdW-DF2_zero_point_change_to_the_top_eV": -0.15, "rev-vdW-DF2_prefactor_over_the_top_at_300_°C_per_s": "3.9e+10", "log10_rate_constant_per_s": {"rev-vdW-DF2": [-37.4, -29.0, -23.1], "r²SCAN+rVV10": [-42.0, -32.8, -26.4], "optB88-vdW": [-37.9, -29.4, -23.5], "RPBE": [-54.3, -43.0, -35.0], "range": [16.9, 14.0, 11.9], "range_without_RPBE": [4.6, 3.8, 3.3]}}, "backward": {"rev-vdW-DF2_zero_point_change_to_the_top_eV": 0.01, "rev-vdW-DF2_prefactor_over_the_top_at_300_°C_per_s": "1.0e+11", "log10_rate_constant_per_s": {"rev-vdW-DF2": [-22.8, -17.0, -12.8], "r²SCAN+rVV10": [-27.8, -21.1, -16.3], "optB88-vdW": [-23.5, -17.5, -13.3], "RPBE": [-32.5, -24.9, -19.6], "range": [9.7, 7.9, 6.8], "range_without_RPBE": [5.0, 4.1, 3.5]}}, "from_the_gas": {"about": "Of an ideal gas that is trapped at every collision, and then either leaves or takes this step, on 15 sites a nm². It assumes a free way to where the path begins, which may be a ready hole in the layer, so the real chance may be orders of magnitude lower.", "collisions_per_site_and_s_at_10_Pa": [6800.0, 6200.0, 5700.0], "log10_chance_per_collision_if_the_way_in_is_free": {"rev-vdW-DF2": [-49.5, -41.8, -36.4], "r²SCAN+rVV10": [-53.6, -45.2, -39.2], "optB88-vdW": [-48.0, -40.6, -35.3], "RPBE": [-73.5, -61.6, -53.2], "range": [25.5, 21.0, 17.9], "range_without_RPBE": [5.6, 4.6, 3.9]}}}, "in_rev-vdW-DF2": {"apart": {"Ni(CH2CHCH2)2*": "it lies clear of the slab", "Ni(CH2CHCH2)(CH2CCH2)*": "it lies clear of the slab; Ni to a spectator's Cl (×2)", "H*": "H to 1 Ni and 1 Si"}, "along_the_path": {"before": {"eV_against_the_top_on_the_structures_mesh": -1.12, "parting_C5–H6_Å": 1.14, "bonded": "C to 2 Ni; C to 1 Ni; H to 1 Ni; Ni to a spectator's Si"}, "top": {"eV_against_the_top_on_the_structures_mesh": 0.0, "parting_C5–H6_Å": 1.54, "bonded": "C to 1 Ni; C to 2 Ni; H to 1 Ni; Ni to a spectator's Si"}, "after": {"eV_against_the_top_on_the_structures_mesh": -0.56, "parting_C5–H6_Å": 2.48, "bonded": "Ni to 1 Ni; C to 2 Ni; H to 1 Ni; Ni to a spectator's Si"}}, "at_the_top": {"bonds_to_the_slab_Å": {"C2–Ni(s)": [2.18], "C5–Ni(s)": [1.95, 2.12], "H6–Ni(s)": [1.66]}, "own_bonds_Å": {"Ni1–C2": 2.12, "Ni1–C5": 2.0, "C2–C5": 1.45, "Ni1–H6": 1.74, "Ni1–C7": 2.15, "C5–C7": 1.41, "Ni1–C10": 2.19, "Ni1–C13": 2.01, "C10–C13": 1.4, "Ni1–C15": 2.04, "C13–C15": 1.42}, "bader_charge_e": "not given, as its basins were doubtful", "work_function_eV": {"the_layer_alone": 5.38, "with_it": 5.05}, "wavenumbers_cm-1": "228i 78 83 113 138 190 212 232 260 290 314 324 366 392 440 504 525 654 687 705 717 740 759 790 826 890 901 918 965 982 988 997 1003 1156 1193 1228 1276 1381 1399 1423 1452 1494 3033 3047 3052 3075 3080 3128 3139 3163 3193", "to_the_nearest_spectators_Å": ["Ni1–Si(l) 2.31", "H9–Cl(l) 2.34", "H8–Cl(l) 2.52"], "structure_Å": "Ni1 0.00 0.00 2.88; C2 1.18 1.11 1.51; H3 1.49 1.99 2.08; H4 1.95 0.40 1.22; C5 -0.22 0.97 1.15; H6 -0.68 -0.48 1.35; C7 -1.11 1.63 2.02; H8 -0.78 2.52 2.56; H9 -2.18 1.44 1.95; C10 0.66 1.13 4.63; H11 0.01 2.00 4.56; H12 1.73 1.32 4.77; C13 0.14 -0.14 4.88; H14 0.81 -0.94 5.20; C15 -1.18 -0.48 4.47; H16 -1.96 0.28 4.45; H17 -1.53 -1.51 4.57; Ni(s) 0.83 1.60 -0.59; Ni(s) -0.78 -0.23 -0.28; Si(l) 0.73 -2.12 2.30; Cl(l) -3.67 -0.36 2.00; Cl(l) 0.77 4.41 1.98"}}, "notes": ["Ni(CH2CHCH2)2* is bound differently on the clean face (Ni to 3 Ni and 2 Si; C to 1 Ni (×4); C to 2 Ni; H to 1 Ni), so the two faces' values are of unlike states.", "Ni(CH2CHCH2)(CH2CCH2)* is bound differently on the clean face (Ni to 3 Ni and 2 Si; C to 2 Ni; C to 1 Ni (×4)), so the two faces' values are of unlike states.", "The two faces' tops are bound in unlike ways, so their difference includes a change of path.", "In RPBE the reactant lies above the free molecule at this structure, so barriers and rates from that state mean little there."], "doubts": ["Some of these results are doubtful; see the notes after them."], "notes_on_the_results": {"doubts": ["Ni(CH2CHCH2)(CH2CCH2)*, with the layer, moves an atom of the slab by about 0.76 Å, so it doesn't simply lie on the face as that was cut.", "In rev-vdW-DF2 1 of 5 starts of Ni(CH2CHCH2)(CH2CCH2)* didn't stay as they were. The lowest of those bonded to a spectator, or changed or pushed off one, 0.16 eV above the given state.", "In rev-vdW-DF2 1 of 4 starts of H* didn't stay as they were. The lowest of those moved an atom of the surface by 1.8 Å, 0.22 eV above the given state.", "The top, with the layer, moves an atom of the slab by about 0.83 Å, so it doesn't simply lie on the face as that was cut."]}, "run_times": ["a search for a fragment's layers with the learned potential PET-MAD (100 atoms): 3,895 s on 16 vCPUs (AMD EPYC).", "anneals by molecular dynamics, and relaxations with a learned potential, and not DFT (90 atoms): 187 s on one shared H100.", "relaxations with a learned potential, and not DFT (90 atoms): 1 s on one shared H100.", "rev-vdW-DF2 relaxation of a slab in our DFT code, 5 runs (90 atoms): 80 to 338 s each on 16 vCPUs (AMD EPYC, Intel Xeon).", "rev-vdW-DF2 single point on a slab in our DFT code, with a search for lower electronic states, 4 runs (90 to 107 atoms): 25 to 1,056 s each on 16 vCPUs (AMD EPYC, Intel Xeon).", "a search for a fragment's poses with the learned potential PET-MAD (89 atoms): 1,311 s on 16 vCPUs (AMD EPYC).", "a search for a step's saddles with the learned potential PET-MAD, 3 runs (89 to 107 atoms): 549 to 2,777 s each on 16 vCPUs (AMD EPYC, Intel Xeon).", "a search for a fragment's poses among spectators with the learned potential PET-MAD (107 atoms): 735 s on 16 vCPUs (Intel Xeon).", "rev-vdW-DF2 search for a saddle and its ends in our DFT code, with the learned potential PET-MAD choosing the steps (107 atoms): 3,075 s on 16 vCPUs (Intel Xeon).", "r²SCAN+rVV10 single point on a slab in our DFT code, with a search for lower electronic states, 2 runs (90 to 107 atoms): 151 to 287 s each on 16 vCPUs (AMD EPYC, Intel Xeon).", "optB88-vdW single point on a slab in our DFT code, with a search for lower electronic states, 2 runs (90 to 107 atoms): 48 to 137 s each on 16 vCPUs (AMD EPYC, Intel Xeon).", "RPBE single point on a slab in our DFT code, with a search for lower electronic states, 2 runs (90 to 107 atoms): 115 to 263 s each on 16 vCPUs (Intel Xeon).", "rev-vdW-DF2 force constants of an adsorbate by finite differences in our DFT code, 3 runs (107 atoms): 540 to 838 s each on 16 vCPUs (AMD EPYC, Intel Xeon)."]}